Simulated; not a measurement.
{"formula": "NiRhPt2", "space_group": "P4/mmm", "property": "optical response and colour of a metal", "method": {"name": "r²SCAN", "program": "dft", "known_error": "In our tests on 21 metals, its reflectance near 633 nm missed the measured one by 4 percentage points in the median, but by 19 to 28 in copper, TiN and AuAl₂, and in an earlier test by 38 in VN."}, "notes": ["The spectrum is that of independent particles, without local fields or spin–orbit coupling. The free electrons' damping isn't calculated, but taken as 0.1 eV. The transitions between bands are smeared by 0.1 eV, and their lifetimes, which would smooth peaks and dips, are left out.", "A reflectance is a flat surface's at normal incidence, and the colour is that of its mirror reflection in daylight. They and ε are means over polarisations. The film is free-standing and has that mean ε, and the sunlight is AM1.5G. The sphere is far smaller than the wavelength, and a value for a range is a mean over photon energy.", "These are the figures of the magnetic order that is given, and can change much with that order. The plasma energy and colour can be far off if the moments are false.", "The lowest plasmon is taken as the first energy at which ε₁ rises through zero with an ε₂ under 2, or under 5 if that zero is sharp.", "The remaining notes are on the crystal's structure and ground state.", "r²SCAN can give a metal moments that are too large, or that the real one lacks, and can choose the wrong order."], "caution": "The crystal's structure or ground state is in some doubt; see the notes after the results.", "structure": {"cell": {"a": 3.817, "c": 3.812}, "sites": [["Ni", "1a", 0, 0, 0], ["Rh", "1c", 0.5, 0.5, 0], ["Pt", "2e", 0, 0.5, 0.5]], "relaxed_in": "r²SCAN", "starting_structure": "a calculated one from the Alexandria database"}, "values": {"unscreened_plasma_energy_of_free_electrons_eV": 6.97, "least_unscreened_plasma_energy_over_polarisations_eV": 6.77, "polarisation_of_plasmon_and_onset": "none, as they are those of the mean ε", "lowest_plasmon_eV": null, "interband_onset_eV": null, "reflectance_percent": {"450 nm": 73, "550 nm": 74, "633 nm": 77, "650 nm": 77}, "permittivity_at_633_nm": {"ε1": -23, "ε2": 26}, "interband_ε2": {"0.5 eV": 114, "0.75 eV": 83, "1 eV": 56, "1.25 eV": 44, "1.5 eV": 37, "2 eV": 24, "3 eV": 12, "5 eV": 4.8}, "plasmonic_quality_−ε1/ε2_at_633_nm": 0.91, "colour_CIELAB": {"L*": 89, "a*": 1, "b*": 1, "C*": 2}, "sunlight_absorbed_by_an_opaque_piece_percent": 21, "daylight_through_a_10_nm_film_percent": 15, "width_of_hyperbolic_range_eV": 0.0, "absorption_of_a_small_sphere_in_water_um2_per_um3": {"400 to 700 nm": 9.7, "700 to 1350 nm": 2.1}, "mean_interband_ε2_from_800_to_2500_nm": 62}, "ground_state": {"method": "r²SCAN", "program": "dft", "energy_above_hull_meV_per_atom": 29, "magnetic_order": "ferromagnetic"}, "notes_on_the_results": {"notes": ["The free electrons' plasma energy is 6.97 eV (7.1 across c and 6.8 along c). The mean ε₁ first rises through zero at 7.88 eV, but with an ε₂ of 3.0 that is too damped to count as a plasmon. With such a loss a zero counts only if its width is under a fifth of its energy, and this one's width is 4.07 eV. The mean ε has no plasmon up to 24 eV.", "The mean ε₂ of the transitions between bands is already over 1 at 0.3 eV, the lowest energy that is looked at, so no onset is given.", "At 633 nm, depending on the polarisation, it reflects 76% across c and 78% along c, a contrast of 2 points.", "The absorption of a small sphere of it in water has no strong, clear peak between 0.5 and 5 eV, but rises to 111 μm² per μm³ by 5 eV. The sphere's plasmon needs ε₁ near −3.5 and a small ε₂.", "The remaining notes are on the crystal's structure and ground state.", "Another structure of this formula, one built by analogy with a form of CoNiPt₂, in space group P4/mmm too but with its atoms arranged differently, lies 10 meV per atom below the crystal."]}, "run_times": {"this_property": ["r²SCAN single point with independent-particle optics (4 atoms, 4,050 k-points, 2,025-point k-mesh for the optics, 76 bands, k·p interpolation between the k-points, spin-polarised): 3.7 min on 4 vCPUs (Intel Xeon)."]}}